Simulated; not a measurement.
{"material": "amorphous Sc₀.₇Mg₀.₃O₀.₈₂N₀.₃₅ on GaN", "family": "amorphous insulators on GaN and silicon carbide", "design": {"channel": "GaN", "host": "Sc", "guest": "Mg", "share": 0.3, "nitrogen": 0.3}, "what": "one cell of amorphous Sc₀.₇Mg₀.₃O₀.₈₂N₀.₃₅", "formula": "Mg16Sc37N19O43", "method": "Quenched from the melt with the learned potential PET-MAD, which also gave the vibrations, and relaxed with its cell in r²SCAN (our DFT code). The gap with vibrations is from one snapshot, so its difference from the gap at rest is noisy. A gap is at Γ. It passes over one filled level for every 20 anions, and up to as many empty ones that are spread over fewer than ten atoms. Our DFT code is version 0.2.0, and VASP is version 6.6.1, in our patched build r10. PET-MAD gives forces in two ways, as the gradient of its energy and by a quicker direct prediction, which needn't agree with it. This cell was quenched with the gradient, and the glasses in the method's own check against measurements with the direct forces. The optical permittivity is from r²SCAN in VASP.", "check_against_measurements": {"summary": "Barriers for holes were compared with 18 photoemission values from three groups, mostly of simple oxides on GaN. A change of insulator within one group's values was 0.63 eV off, against 1.03 eV for predicting no change, but among the metal oxides alone it was hardly better than predicting no change. Barriers for electrons failed the same check (1.6 eV off, no better than no change), and oxynitrides, the interface's own dipole and the other properties are unchecked.", "properties": {"barrier for holes": {"bar": "missed, with an error in a change of 0.63 eV, where 0.5 was allowed and predicting no change gives 1.03", "least_change_taken_as_resolved": "0.65 eV"}}, "failed": {"barrier for electrons": "an error in a change of 1.63 eV, against a bar of 0.50 and 1.60 for predicting no change"}}, "known_limit": "Against 12 measured cases on GaN and SiC, ten of this method's conduction edges were within about 0.8 eV, as often high as low. MgO's was about 3 eV too low, and that of an oxide of Al and Ti 1.5 eV too high. So a change in the barrier for electrons between insulators was no better than predicting none.", "caveats": ["By our own rule, a cell is partly crystallised if its cations' strongest Bragg peak is over half a perfect crystal's. Glassy ones have 0.15 to 0.4 of it, and some lie between.", "The hybrid's gaps of these glasses can miss those of real films by about 2 eV either way. Silica's is 9.9 eV against a measured 8.9 (Afanas'ev and Stesmans, 2000), and MgO's barriers on GaN are 2.3 eV for holes and 0.1 for electrons, against a measured 1.2 and 2.8 (Supardan and colleagues, 2019)."], "quench_ps": 13.8, "partly_crystallised": false, "density_g_cm3": 3.549, "optical_permittivity_zz": 4.752, "gap_ev": {"r2scan": 3.088, "hse06": 3.876, "dielectric_dependent_pbe0": 4.299, "dielectric_dependent_pbe0_with_vibrations": 3.97}, "cations": {"Mg": {"anions_around": 4.812, "median_bond_angstrom": 2.078}, "Sc": {"anions_around": 5.568, "median_bond_angstrom": 2.145}}, "largest_force_left_ev_angstrom": 0.043, "structure_from_learned_potential": {"lattice_angstrom": [[11.233, 0.0, 0.0], [0.0, 11.233, 0.0], [0.0, 0.0, 11.233]], "sites_fractional": [["N", 0.9299, 0.2463, 0.6066], ["Sc", 0.1081, 0.3278, 0.2242], ["Sc", 0.0241, 0.2604, 0.7531], ["O", 0.2089, 0.4794, 0.2177], ["Sc", 0.6596, 0.7761, 0.2866], ["N", 0.4024, 0.5524, 0.3662], ["Sc", 0.6646, 0.0808, 0.3402], ["Sc", 0.2026, 0.5185, 0.3989], ["O", 0.1464, 0.8701, 0.5527], ["N", 0.4043, 0.3439, 0.0454], ["N", 0.5833, 0.5611, 0.9187], ["O", 0.442, 0.2701, 0.6651], ["O", 0.7547, 0.49, 0.7087], ["O", 0.6463, 0.0084, 0.5047], ["N", 0.0119, 0.9188, 0.2636], ["Sc", 0.4502, 0.6154, 0.7958], ["Sc", 0.7254, 0.6532, 0.8543], ["O", 0.3523, 0.158, 0.8739], ["Sc", 0.4081, 0.9671, 0.1988], ["Sc", 0.606, 0.1192, 0.7851], ["Sc", 0.3188, 0.4106, 0.6265], ["Mg", 0.7511, 0.4033, 0.8809], ["Sc", 0.4922, 0.2295, 0.1733], ["Sc", 0.3255, 0.8968, 0.6194], ["Mg", 0.8085, 0.3318, 0.5097], ["Sc", 0.2757, 0.1487, 0.3782], ["Mg", 0.3569, 0.3951, 0.28], ["Mg", 0.9108, 0.8263, 0.3937], ["Sc", 0.4122, 0.9649, 0.8897], ["Sc", 0.9912, 0.4416, 0.9803], ["N", 0.5048, 0.8164, 0.1967], ["O", 0.6155, 0.301, 0.8342], ["O", 0.0414, 0.4331, 0.8055], ["O", 0.0994, 0.6724, 0.3733], ["N", 0.4917, 0.0038, 0.6919], ["Mg", 0.1689, 0.5538, 0.785], ["O", 0.1315, 0.3382, 0.0374], ["O", 0.2555, 0.9906, 0.2908], ["O", 0.6045, 0.9996, 0.9145], ["Sc", 0.1019, 0.6916, 0.5654], ["N", 0.8725, 0.7084, 0.2353], ["Mg", 0.0784, 0.0331, 0.5725], ["N", 0.7562, 0.476, 0.4198], ["O", 0.7236, 0.7819, 0.9913], ["Mg", 0.8021, 0.5941, 0.1108], ["N", 0.0343, 0.6825, 0.7323], ["N", 0.8667, 0.5695, 0.9316], ["O", 0.0979, 0.1399, 0.4296], ["Sc", 0.9566, 0.0828, 0.3365], ["Sc", 0.8685, 0.8763, 0.1451], ["Mg", 0.2789, 0.1539, 0.711], ["Mg", 0.2634, 0.4818, 0.041], ["N", 0.959, 0.2048, 0.2011], ["O", 0.7651, 0.0567, 0.7473], ["O", 0.2681, 0.3395, 0.4369], ["Sc", 0.4953, 0.122, 0.5505], ["O", 0.3473, 0.7986, 0.4372], ["Sc", 0.9415, 0.1569, 0.0302], ["Sc", 0.1051, 0.9609, 0.8638], ["O", 0.0364, 0.4197, 0.3887], ["O", 0.1492, 0.6048, 0.9702], ["Sc", 0.4208, 0.6531, 0.5185], ["Sc", 0.7692, 0.9224, 0.87], ["N", 0.7389, 0.9434, 0.2526], ["O", 0.5352, 0.3864, 0.2457], ["Sc", 0.9166, 0.5631, 0.3632], ["Mg", 0.1913, 0.8519, 0.3768], ["Sc", 0.2596, 0.2102, 0.0319], ["O", 0.4901, 0.0744, 0.0923], ["O", 0.9433, 0.8877, 0.8282], ["O", 0.1825, 0.2959, 0.6628], ["O", 0.6807, 0.1954, 0.1784], ["Sc", 0.2652, 0.749, 0.0172], ["O", 0.9146, 0.965, 0.5243], ["Mg", 0.9247, 0.5381, 0.7372], ["O", 0.8052, 0.1857, 0.3927], ["Sc", 0.5468, 0.7236, 0.0402], ["O", 0.6618, 0.2352, 0.5829], ["O", 0.1005, 0.089, 0.7408], ["Sc", 0.8117, 0.3054, 0.2423], ["O", 0.894, 0.4477, 0.1629], ["O", 0.8315, 0.016, 0.0199], ["O", 0.3853, 0.6183, 0.0898], ["Sc", 0.4317, 0.3318, 0.8706], ["N", 0.8999, 0.6841, 0.516], ["Sc", 0.9074, 0.8124, 0.6627], ["O", 0.8914, 0.2932, 0.9239], ["N", 0.3333, 0.4769, 0.8143], ["Mg", 0.0872, 0.2986, 0.51], ["N", 0.732, 0.779, 0.7117], ["Sc", 0.7338, 0.6186, 0.5564], ["O", 0.0755, 0.8301, 0.0235], ["O", 0.3114, 0.0731, 0.5512], ["O", 0.1039, 0.0825, 0.0036], ["O", 0.479, 0.1214, 0.3483], ["O", 0.3018, 0.9399, 0.0411], ["Sc", 0.5901, 0.5232, 0.3426], ["Mg", 0.0052, 0.7107, 0.9103], ["Sc", 0.6009, 0.3776, 0.6677], ["Mg", 0.664, 0.0415, 0.0818], ["O", 0.5014, 0.5191, 0.6293], ["Mg", 0.0607, 0.7228, 0.2059], ["O", 0.447, 0.7624, 0.6641], ["N", 0.2714, 0.2243, 0.212], ["Sc", 0.3773, 0.6988, 0.2616], ["O", 0.4247, 0.774, 0.9156], ["O", 0.2635, 0.9164, 0.7909], ["Sc", 0.8066, 0.1048, 0.583], ["Sc", 0.1463, 0.9607, 0.1434], ["Mg", 0.5177, 0.485, 0.0838], ["O", 0.227, 0.777, 0.1958], ["N", 0.6105, 0.7091, 0.4535], ["Sc", 0.5984, 0.8591, 0.6091], ["N", 0.2377, 0.571, 0.5777], ["O", 0.6325, 0.6048, 0.1798]]}, "structure_after_r2scan": {"lattice_angstrom": [[11.245, -0.275, -0.077], [-0.275, 11.164, -0.123], [-0.077, -0.123, 11.212]], "sites_fractional": [["N", 0.9255, 0.2534, 0.6095], ["Sc", 0.1094, 0.3166, 0.2322], ["Sc", 0.0242, 0.2582, 0.7541], ["O", 0.2058, 0.4737, 0.2123], ["Sc", 0.6687, 0.7803, 0.2904], ["N", 0.402, 0.5537, 0.3623], ["Sc", 0.6649, 0.0756, 0.3371], ["Sc", 0.2003, 0.5196, 0.3933], ["O", 0.1485, 0.8665, 0.5513], ["N", 0.3979, 0.3494, 0.0466], ["N", 0.575, 0.5697, 0.9192], ["O", 0.4346, 0.2745, 0.6582], ["O", 0.753, 0.4883, 0.7071], ["O", 0.6434, 0.0072, 0.5006], ["N", 0.019, 0.9168, 0.264], ["Sc", 0.4477, 0.6224, 0.7965], ["Sc", 0.7258, 0.6478, 0.8538], ["O", 0.347, 0.162, 0.8725], ["Sc", 0.4096, 0.9732, 0.2023], ["Sc", 0.6177, 0.1198, 0.78], ["Sc", 0.3153, 0.4134, 0.6247], ["Mg", 0.7608, 0.394, 0.878], ["Sc", 0.4897, 0.2289, 0.1731], ["Sc", 0.3306, 0.8979, 0.6236], ["Mg", 0.8001, 0.3337, 0.5168], ["Sc", 0.2721, 0.1492, 0.3806], ["Mg", 0.3537, 0.3959, 0.2708], ["Mg", 0.9125, 0.8268, 0.3919], ["Sc", 0.415, 0.9728, 0.9007], ["Sc", 0.9951, 0.4463, 0.9854], ["N", 0.5171, 0.8325, 0.2003], ["O", 0.6115, 0.3022, 0.8368], ["O", 0.0408, 0.4323, 0.8086], ["O", 0.095, 0.6675, 0.3701], ["N", 0.4938, 0.0088, 0.6883], ["Mg", 0.1683, 0.5552, 0.7856], ["O", 0.1172, 0.3225, 0.039], ["O", 0.2593, 0.9877, 0.2964], ["O", 0.6093, 0.9995, 0.9093], ["Sc", 0.0999, 0.6889, 0.565], ["N", 0.8702, 0.7071, 0.2351], ["Mg", 0.0881, 0.0295, 0.565], ["N", 0.753, 0.4745, 0.4207], ["O", 0.7295, 0.781, 0.9925], ["Mg", 0.7969, 0.5918, 0.1093], ["N", 0.0367, 0.6816, 0.7337], ["N", 0.8641, 0.5631, 0.9312], ["O", 0.0934, 0.1398, 0.425], ["Sc", 0.9452, 0.0735, 0.332], ["Sc", 0.873, 0.8737, 0.1416], ["Mg", 0.2782, 0.1586, 0.7075], ["Mg", 0.2632, 0.4826, 0.0405], ["N", 0.9541, 0.2021, 0.2041], ["O", 0.7695, 0.0475, 0.7408], ["O", 0.2567, 0.3412, 0.4265], ["Sc", 0.4957, 0.1218, 0.548], ["O", 0.3528, 0.7969, 0.4379], ["Sc", 0.952, 0.1629, 0.0298], ["Sc", 0.1107, 0.9606, 0.8611], ["O", 0.0294, 0.4164, 0.3839], ["O", 0.1427, 0.5973, 0.9761], ["Sc", 0.422, 0.652, 0.5194], ["Sc", 0.7727, 0.9213, 0.8699], ["N", 0.7685, 0.9462, 0.2712], ["O", 0.5335, 0.3888, 0.2425], ["Sc", 0.9144, 0.5634, 0.359], ["Mg", 0.1966, 0.8452, 0.3769], ["Sc", 0.2547, 0.2096, 0.0288], ["O", 0.4875, 0.0752, 0.0794], ["O", 0.9449, 0.8824, 0.8346], ["O", 0.1795, 0.295, 0.6588], ["O", 0.6773, 0.1946, 0.182], ["Sc", 0.2646, 0.7489, 0.0235], ["O", 0.9175, 0.9644, 0.5265], ["Mg", 0.9257, 0.5323, 0.7383], ["O", 0.8019, 0.1867, 0.398], ["Sc", 0.5487, 0.7317, 0.0396], ["O", 0.6586, 0.2316, 0.5952], ["O", 0.0986, 0.0849, 0.7376], ["Sc", 0.8139, 0.3051, 0.248], ["O", 0.885, 0.4488, 0.1619], ["O", 0.8331, 0.0185, 0.0222], ["O", 0.3863, 0.6238, 0.0916], ["Sc", 0.4297, 0.337, 0.8725], ["N", 0.9019, 0.687, 0.5159], ["Sc", 0.9112, 0.8159, 0.6622], ["O", 0.8905, 0.2872, 0.9202], ["N", 0.3298, 0.4786, 0.8146], ["Mg", 0.0793, 0.2989, 0.5078], ["N", 0.7343, 0.7738, 0.7103], ["Sc", 0.7348, 0.6199, 0.5578], ["O", 0.0748, 0.8227, 0.0323], ["O", 0.3078, 0.0721, 0.5502], ["O", 0.1055, 0.0768, 0.0043], ["O", 0.4791, 0.119, 0.3401], ["O", 0.2997, 0.9383, 0.0438], ["Sc", 0.5907, 0.5266, 0.3428], ["Mg", 0.0019, 0.7095, 0.9107], ["Sc", 0.5935, 0.3793, 0.6703], ["Mg", 0.6653, 0.0517, 0.0718], ["O", 0.4995, 0.5219, 0.6306], ["Mg", 0.0598, 0.724, 0.2023], ["O", 0.4502, 0.766, 0.6656], ["N", 0.2727, 0.2152, 0.2091], ["Sc", 0.3867, 0.7058, 0.2658], ["O", 0.4231, 0.7796, 0.9195], ["O", 0.2678, 0.9179, 0.792], ["Sc", 0.8101, 0.1024, 0.5787], ["Sc", 0.1492, 0.9648, 0.1471], ["Mg", 0.5145, 0.493, 0.0854], ["O", 0.2331, 0.7723, 0.2013], ["N", 0.6133, 0.7102, 0.4546], ["Sc", 0.6032, 0.8599, 0.6091], ["N", 0.2376, 0.572, 0.5747], ["O", 0.6282, 0.6126, 0.1817]]}, "run_times": ["r²SCAN and HSE06 on the channel's crystal in our DFT code (4 atoms): 11 s on 16 vCPUs (Intel Xeon).", "melt and quench of the insulator on the channel with PET-MAD, 10 runs (300 atoms): 1,088 to 1,897 s each on 16 vCPUs (AMD EPYC, Intel Xeon).", "r²SCAN relaxation of the stack in our DFT code, 10 runs (390 atoms): 374 to 1,175 s each on 16 vCPUs (AMD EPYC, Intel Xeon).", "melt, quench and vibrations of the glass with PET-MAD, on its energy's gradient, 6 runs (115 atoms): 2,660 to 3,699 s each on 4 vCPUs (AMD EPYC, Intel Xeon).", "r²SCAN relaxation of the glass in our DFT code, 6 runs (115 atoms): 99 to 549 s each on 16 vCPUs (AMD EPYC, Intel Xeon).", "levels of the glass in our DFT code, once with HSE06 and twice with dielectric-dependent PBE0, 6 runs (115 atoms): 257 to 575 s each on 16 vCPUs (AMD EPYC, Intel Xeon)."]}